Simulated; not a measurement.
{"formula": "CaZnPb", "space_group": "P6_3mc", "property": "Seebeck coefficient against doping and temperature", "of": {"carriers": "electrons"}, "method": {"name": "Boltzmann equation at a constant relaxation time, on r²SCAN's bands with spin–orbit coupling", "program": "The DFT code and BoltzTraP2 26.3.1", "known_error": "In our tests on six undoped semimetals at 300 K, it had the wrong sign in four, and missed the measured coefficients by 9 to 177 μV/K. In later tests with the DFT code on ScAs and WSi₂, whose bands overlap by over 1 eV, it had the right signs, and missed their small coefficients by up to 7 μV/K. Our only test on a doped crystal whose bands overlap by over 0.1 eV in r²SCAN was Cu₃SbSe₄, which is really a semiconductor, and there it missed measured coefficients by up to 340 μV/K."}, "notes": ["BoltzTraP2 interpolated the bands from 600 k-points that symmetry leaves distinct, and misses further points near the edges by about 5 meV.", "Each mass is that of one parabolic band with as many electrons and the same conductivity or Seebeck coefficient. Those are of the electrons alone, and count the undoped crystal's own among them.", "The values without an axis are for grains of all orientations side by side.", "While one sign of carrier conducts, the coefficient depends on how the relaxation time changes with energy, and not on its length. The second set of values has scattering in proportion to the density of states, which in doped crystals missed measurements by more, nearly always falling short, and sometimes had the wrong sign. Among undoped semimetals it had the measured sign in CoSi, NbP, NbAs, TaAs and ScAs, but on r²SCAN's bands not in Fe₂VAl.", "Doping only moves the Fermi level in the static crystal's bands, which is crude at 10²¹ per cm³. Phonon drag and polarons are left out, and whether the crystal can be so doped or so heated isn't calculated."], "caution": "Some of these results are doubtful; see the notes after them.", "structure": {"cell": {"a": 4.726, "c": 7.691}, "sites": [["Ca", "2a", 0, 0, 0], ["Zn", "2b", "1/3", "2/3", 0.1861], ["Pb", "2b", "1/3", "2/3", 0.7822]], "relaxed_in": "r²SCAN", "starting_structure": "a calculated one from the Materials Cloud three-dimensional crystals database, as copied in the data set Massive Atomic Diversity"}, "values": {"net_doping_per_cm3": [1e+18, 1e+19, 1e+20, 1e+21], "seebeck_coefficient_microvolt_per_K": {"300 K": [-30, -31, -32, -28], "600 K": [-54, -54, -57, -52], "900 K": [-66, -67, -70, -71]}, "seebeck_coefficient_with_scattering_by_density_of_states_microvolt_per_K": {"300 K": [3, 3, 3, -18], "600 K": [5, 5, 1, -23], "900 K": [9, 8, 4, -20]}, "seebeck_coefficient_by_axis_microvolt_per_K": {"a": {"300 K": [-36, -37, -37, -27], "600 K": [-64, -64, -65, -52], "900 K": [-79, -80, -82, -72]}, "c": {"300 K": [-1, -1, -3, -32], "600 K": [-5, -6, -12, -51], "900 K": [-6, -7, -15, -61]}}, "conductivity_over_relaxation_time_1e18_per_ohm_m_s": {"300 K": [57, 57, 62, 120], "600 K": [59, 59, 64, 110], "900 K": [62, 62, 67, 110]}, "conductivity_over_relaxation_time_by_axis_1e18_per_ohm_m_s": {"a": {"300 K": [71, 71, 79, 150], "600 K": [73, 73, 80, 150], "900 K": [76, 77, 83, 150]}, "c": {"300 K": [29, 29, 29, 41], "600 K": [30, 30, 31, 43], "900 K": [34, 34, 34, 45]}}, "undoped_seebeck_coefficient_microvolt_per_K": {"300 K": -30, "600 K": -54, "900 K": -66}, "undoped_seebeck_coefficient_with_scattering_by_density_of_states_microvolt_per_K": {"300 K": 3, "600 K": 5, "900 K": 9}, "undoped_seebeck_coefficient_by_axis_microvolt_per_K": {"a": {"300 K": -36, "600 K": -64, "900 K": -79}, "c": {"300 K": -1, "600 K": -5, "900 K": -6}}, "undoped_conductivity_over_relaxation_time_1e18_per_ohm_m_s": {"300 K": 57, "600 K": 58, "900 K": 62}, "undoped_conductivity_over_relaxation_time_by_axis_1e18_per_ohm_m_s": {"a": {"300 K": 71, "600 K": 73, "900 K": 76}, "c": {"300 K": 29, "600 K": 30, "900 K": 34}}, "undoped_carriers_of_each_sign_per_cm3": {"300 K": 3e+20, "600 K": 3.2e+20, "900 K": 3.7e+20}, "fermi_level_above_the_conduction_band_bottom_eV": {"300 K": [0.17, 0.18, 0.2, 0.34], "600 K": [0.16, 0.16, 0.18, 0.33], "900 K": [0.14, 0.15, 0.17, 0.32]}, "conductivity_mass_in_electron_masses": {"300 K": [0.3, 0.3, 0.31, 0.33], "600 K": [0.31, 0.31, 0.31, 0.33], "900 K": [0.32, 0.32, 0.32, 0.35]}, "seebeck_mass_in_electron_masses": {"300 K": [1.0, 1.0, 1.1, 1.5], "600 K": [1.2, 1.2, 1.2, 1.4], "900 K": [1.2, 1.2, 1.3, 1.3]}, "highest_power_factor_over_relaxation_time_1e10_W_per_m_K2_s": {"300 K": 9.7, "600 K": 31, "900 K": 57}, "doping_at_that_power_factor_per_cm3": {"300 K": 7e+20, "600 K": 9e+20, "900 K": 1e+21}, "seebeck_coefficient_at_that_power_factor_microvolt_per_K": {"300 K": -32, "600 K": -54, "900 K": -71}, "overlap_of_these_bands_eV": 0.49}, "ground_state": {"method": "r²SCAN", "program": "dft", "energy_above_hull_meV_per_atom": 0, "magnetic_order": "none"}, "notes_on_the_results": {"notes": ["The undoped crystal's own electrons and holes change the coefficient by 10 μV/K or more up to 10²¹ per cm³ at 300 K, up to 10²¹ at 600 K and up to 10²¹ at 900 K, and the second set's often at heavier doping and lower temperature too. Those values hang on the overlap, and on giving electrons and holes the same relaxation time. r²SCAN can close a real gap. HSE06 gives these bands no gap.", "The bands have an overlap of 0.49 eV, against an overlap of 0.58 eV without spin–orbit coupling. A narrow gap or an overlap can change much with the method, and these results with it.", "Within 0.3 eV of their bottom, the conduction bands have minima at M (3 valleys) and at a point near k = (0.01, 0, 0.31) (2 valleys, 0.27 eV higher). Here k is in the reciprocal axes of the conventional cell. Valleys with a barrier of under 15 meV between them count as one.", "If the real crystal has a gap, even HSE06 may leave it too narrow or closed, since the structure was relaxed without one, which can move the bonds that set it.", "The undoped values hang on the overlap, and the coefficient above all on the assumption that electrons and holes have the same relaxation time. At 300, 600 and 900 K the two sets disagree even in its sign, so the bands alone don't settle it.", "The highest power factor is sought among the dopings of 10¹⁷ to 10²¹ per cm³ that give the coefficient the carriers' own sign, and leave the Fermi level within 0.5 eV of the overlap. At 900 K it is still rising at one of those limits. At 300, 600 and 900 K its coefficient is under 100 μV/K in size, so the carriers' own conduction of heat would leave a poor thermoelectric.", "The remaining notes are on the crystal's structure and ground state.", "Learned potentials relaxed some other structures of this formula and put them higher, and DFT didn't calculate them, so one may still be lower.", "Spin–orbit coupling takes the ground state's density of states at the Fermi level from 0.10 to 0.13 per eV per atom."]}, "run_times": {"this_property": ["r²SCAN+SOC single point with band energies, 4 runs (6 atoms, 486 k-points): from 14 s (bands at 30 k-points) to 29 s (bands at 247 k-points) on 16 vCPUs (AMD EPYC), summing to 94 s.", "BoltzTraP2, band interpolation and Boltzmann transport (6 atoms, 16 bands, 600 irreducible k-points): 33 s on 4 vCPUs (AMD EPYC).", "BoltzTraP2, band interpolation and search for valleys (6 atoms, 16 bands, 600 irreducible k-points): 23 s on 4 vCPUs (AMD EPYC).", "Together these used 29 vCPU-minutes."]}}